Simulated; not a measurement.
{"formula": "MgRu2O6", "space_group": "P-31m", "property": "relaxed structure and formation energy", "method": {"name": "r²SCAN", "program": "dft", "known_error": "On oxides and halides in our tests, it missed measured formation enthalpies by 0.07 eV per atom and volumes by 1% on average. Its competing phases and elements may have used any of our builds. Put on one zero, their energies agreed within 0.13 meV per atom in nine of ten, but about one magnetic run in fifty ended in another state."}, "notes": ["A learned potential took the relaxation's first steps, and DFT finished it. No distortion of lower symmetry was looked for, except any that an order of spins or orbitals brings, so the crystal may be unstable against one.", "The hull is built from a list of measured and predicted phases of these elements, in the same method. Most of those were relaxed by a learned potential and then loosely by DFT, which in a few left the potential's cell as it was.", "In our tests the cohesive energies of 22 transition metals missed by 0.4 eV per atom on average, and a compound carries its elements' errors in proportion.", "The formation energy is relative to hcp Mg, hcp Ru and O₂ molecules.", "Its gap is called direct or indirect in the zone of the magnetic cell, which is twice as large as the crystal's primitive cell and folds its bands.", "The calculation leaves out spin–orbit coupling, which is strong on Ru, and can change or remove the moments, and with them the order and any gap.", "r²SCAN can choose the wrong magnetic order, or give one to a crystal that really has none."], "caution": "Some of these results are doubtful; see the notes after them.", "structure": {"cell": {"a": 5.033, "c": 4.483}, "sites": [["Mg", "1a", 0, 0, 0], ["Ru", "2d", "1/3", "2/3", 0.5], ["O", "6k", 0.3513, 0, 0.2651]], "relaxed_in": "r²SCAN", "before_relaxation": {"source": "a guess, made by putting other elements into another crystal's structure, and relaxing or resizing it with learned potentials", "space_group": "P-31m", "cell": {"a": 4.867, "c": 4.644}, "sites": [["Mg", "1a", 0, 0, 0], ["Ru", "2d", "1/3", "2/3", 0.5], ["O", "6k", 0.3424, 0, 0.2634]]}}, "values": {"formation_energy_eV_per_atom": -1.48, "energy_above_hull_meV_per_atom": 50, "cohesive_energy_eV_per_atom": 4.96, "band_gap_eV": 0.79, "gap_is_direct": false, "least_direct_gap_eV": 0.81, "density_g_per_cm3": 5.44, "volume_Å3_per_atom": 10.93, "magnetic_order": "antiferromagnetic", "kind_of_order_is_decided_in_this_method": true, "net_moment_μB_per_formula_unit": 0.0, "dimensions_of_bonding": 3, "is_polar": false, "nearest_neighbours_Å": {"Ru–O": 1.94, "Mg–O": 2.13}, "neighbours": {"Mg": "6 O at 2.13 Å [MgO₆ octahedron]", "Ru": "6 O at 1.94 Å [RuO₆ octahedron, angles 83 to 93°]", "O": "2 Ru at 1.94 Å and 1 Mg at 2.13 Å"}, "shortest_distances_of_other_pairs_Å": {"Ru–Ru": 2.91, "Mg–Ru": 3.67}, "lowest_mixture_of_other_formulas": [{"formula": "Ru2O5", "space_group": "C2/c", "share_of_atoms": 0.778, "formation_energy_eV_per_atom": -1.031, "structure_is_from": "Alexandria"}, {"formula": "MgO", "space_group": "Fm-3m", "share_of_atoms": 0.222, "formation_energy_eV_per_atom": -2.973, "structure_is_from": "the Materials Project"}], "energy_above_that_mixture_meV_per_atom": -17}, "notes_on_the_results": {"notes": ["Through its 6 O, Mg shares corners with 12 Ru. Through its 6 O, Ru shares edges with 3 Ru, and corners with 6 Mg.", "The crystal lies 50 meV per atom above another structure of this formula, one from OQMD in space group P4_2/mnm. That structure has a formation energy of −1.529 eV per atom and 10.6 Å³ per atom, and is listed with 18 atoms in its primitive cell. On its own mesh of k-points, that structure's gap is 0.2 eV in r²SCAN (a full calculation may find another magnetic order, and a gap that differs by about 1 eV).", "Without a U, the gap in r²SCAN of a compound with moments on an open d shell can be several times too narrow."]}, "run_times": {"relaxation_and_ground_state": ["The learned potential PET-MAD, first guess at the structure, which DFT may not use (9 atoms): 11 s on 4 vCPUs (AMD EPYC).", "r²SCAN single point, 9 runs: from 7 s (9 atoms, 252 k-points, light settings) to 16 s (9 atoms, 576 k-points, spin-polarised) on 4 vCPUs (AMD EPYC), summing to 1.7 min.", "r²SCAN single point, 6 runs (18 atoms, spin-polarised): from 7 s (126 k-points, light settings) to 18 s (324 k-points) on 16 vCPUs (AMD EPYC), summing to 60 s.", "r²SCAN relaxation, 3 runs (spin-polarised): from 9 s (9 atoms, 6×6×6 k-mesh, 6 steps) to 21 s (18 atoms, 96 k-points, 8 steps) on 16 vCPUs (AMD EPYC), summing to 42 s.", "r²SCAN single point with band energies, 3 runs (18 atoms, 324 k-points, spin-polarised): from 11 s (bands at 19 k-points) to 16 s (bands at 74 k-points) on 16 vCPUs (AMD EPYC), summing to 41 s.", "Together these used 46 vCPU-minutes."]}}